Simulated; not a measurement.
{"formula": "Ti5Nb2Pd", "space_group": "I4/mmm", "property": "orbital make-up of the electronic states", "method": {"name": "r²SCAN, with Löwdin's projections of the states", "program": "our DFT code", "known_error": "In our tests on 61 crystals, our DFT code and VASP agreed within 0.05 eV on a centre and 1 point on a share nine times in ten, but another choice of orbitals often changes a share by 10 to 60% of itself, and typically moves a centre by 0.1 eV, or by 0.3 for an early metal's d and 0.7 for a metal's p."}, "notes": ["Our DFT code projects the states on free atoms' orbitals, made orthogonal by Löwdin's method, and our own script averages over energy, so counts and shares are approximate.", "A shell's centre is the mean energy of the middle 80% of its filled states, over all its element's atoms, and its marks are the means around their 10% and 90% points. Its count includes its share of the bonds, so a formally empty shell has one too.", "Energies are from the Fermi level, and states are counted down to −12 eV, or −17 for Ti 3d and Nb 4d. A shell may have gaps between its marks, so its centre is a mean and needn't be a level. Weight in a distant band can pull a mark far out, and the centre too.", "Densities of states are of both spins, and are converged to about 5%, except beside narrow peaks and in dips. Those at the Fermi level are averaged over about 0.1 eV, so beside a steep edge they take in its tail.", "The rest of the states lies in shells that aren't named, such as most elements' outer s, or in no orbital, as between the atoms. Most metals' empty p shells aren't projected on, so their neighbours' counts and shares take in part of that weight.", "The remaining notes are on the crystal's structure and ground state.", "r²SCAN can give a metal moments that are too large, or that the real one lacks, and can choose the wrong order."], "caution": "The crystal's structure or ground state is in some doubt; see the notes after the results.", "values": {"filled_shells": {"Ti 3d": {"electrons_per_atom": 2.9, "centre_eV": -1.24, "lower_mark_eV": -3.2, "upper_mark_eV": -0.2}, "Nb 4d": {"electrons_per_atom": 4.6, "centre_eV": -1.46, "lower_mark_eV": -3.2, "upper_mark_eV": -0.3}, "Pd 4d": {"electrons_per_atom": 9.1, "centre_eV": -3.85, "lower_mark_eV": -4.2, "upper_mark_eV": -2.6}}, "states_at_the_fermi_level_per_eV_per_atom": 1.28, "mean_states_per_eV_per_atom_in_ranges_from_the_fermi_level": {"−1.5 to 0 eV": 1.34, "−0.3 to 0 eV": 1.56, "0 to 0.3 eV": 1.09, "0 to 1.5 eV": 1.03}, "shares_at_the_fermi_level_percent": {"Ti 3d": 60, "Nb 4d": 23, "Pd 4d": 2, "the rest": 15}, "states_at_the_fermi_level_per_eV_per_atom_of_its_element": {"Ti 3d": 1.23, "Nb 4d": 1.19, "Pd 4d": 0.17}}, "structure": {"cell": {"a": 6.463, "c": 6.423}, "sites": [["Ti", "2a", 0, 0, 0], ["Ti", "8f", 0.25, 0.25, 0.25], ["Nb", "4c", 0, 0.5, 0], ["Pd", "2b", 0, 0, 0.5]], "relaxed_in": "r²SCAN", "starting_structure": "a calculated one from the Alexandria database"}, "ground_state": {"method": "r²SCAN", "program": "our DFT code", "energy_above_hull_meV_per_atom": 70, "magnetic_order": "antiferromagnetic"}, "notes_on_the_results": {"notes": ["Within 1.5 eV of the Fermi level the density of states, per eV and atom and averaged over about 0.1 eV, is highest (1.96) at −0.85 eV. It stays above half of that from −1.13 to +0.78 eV. Within 1.5 eV of the Fermi level it is lowest (0.45) at the upper end of that range.", "The remaining notes are on the crystal's structure and ground state.", "In its magnetic order, a distortion shifts atoms by up to 0.01 Å, which is averaged out in the structure that is given."]}, "run_times": {"this_property": ["Our DFT code, r²SCAN single point with density of states (32 atoms, 108 k-points, 500-point k-mesh for the density of states, spin-polarised): 3.3 min on 16 vCPUs (AMD EPYC)."]}}